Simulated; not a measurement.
{"step": "Ir(CH2CHCHCH2)(Cp)* + O* → Ir(cyclo[CCHCHCHCH])(CH2CHCHCH2)* + OH*", "covered_by": "O*, 14 in the cell, or 7.7 a nm²", "abbreviations": {"Cp": "cyclopentadienyl, C5H5"}, "face": "Ir(211)", "about": "Part of a network of reactions for the thermal atomic layer deposition of Ir on itself. The slab was cut from the crystal at rev-vdW-DF2's lattice (a = 3.859 Å), and is 8.5 Å thick, with its lowest 50% of atoms held. It has (111) terraces three atoms wide, between (100) steps. In rev-vdW-DF2's tests of this slab with Cl, CO and an adatom, a finer k-mesh than the energies' moved an energy of adsorption by up to 0.008 eV (0.4%), a wider cell (where the site was the same) by 0.009 eV (0.5%), and more held layers by 0.02 eV (1.2%), where the percentages are of those energies' mean size.", "method": "Plane-wave PAW DFT in our DFT code. rev-vdW-DF2 made the structures and vibrations, from starts that learned potentials proposed, and r²SCAN+rVV10, optB88-vdW and RPBE are single points on those structures. optB88-vdW is close kin to rev-vdW-DF2, so their agreement shows little. RPBE has no dispersion, so it binds large fragments too weakly, to the slab and to each other. A star marks what is adsorbed. Energies are electronic, with no zero-point energy unless they say so. PET-MAD ran with D3 dispersion. The slab is Ir120, with its lowest 60 atoms held, in a cell of 1.82 nm² by 27.5 Å, with a dipole correction. Its k-mesh is 2×2 shifted for structures and 2×2 shifted for energies, which are extrapolated from a Gaussian smearing of 0.2 eV. Each energy had a search for lower electronic states. rev-vdW-DF2's also tested for a magnet, and the other methods have spin only where it found one. In a bond or a structure the slab's atoms are marked (s) and the layer's (l), and z is from the slab's highest atom under the layer alone. Atoms count as bonded within 1.22 times the sum of their covalent radii plus 0.1 Å, and hollows of different stacking aren't told apart. Wavenumbers are with the slab held still, so by the reduced mass the stretch of a bond to one of its atoms is too low, by up to about half where that atom is much the lighter. The layer is held still too, so the stretch of a heavy atom's bond to one of its light atoms can be several times too low. The layer's copies are spectators, and whatever the equation names is added to them. Every structure has that same count, which stay whole on the slab but are arranged anew, and its energy is taken against the layer alone, as its own search arranged it, which needn't be the lowest way. What is added can squeeze the spectators into the rest of a small cell, which can cost more than on a wide face at this coverage. Only a metal atom that is added, bare or in a complex, may bond to spectators, and not if one of its ligands is their like. Any other bond to one counts as another species, and so as another step. Whether such a layer would form, or last at a process's temperature, isn't tested here. Each reactant and product is at its lowest found, in a cell of its own with the whole layer. But Ir(CH2CHCHCH2)(Cp)* was sought by landing the free molecule, so a lower form may lie behind a barrier. A path may pass through such a form, and the values still count from the given one.", "the_layer_alone_in_rev-vdW-DF2": {"copies_by_their_bonds": {"O to 2 Ir": 10, "O to 3 Ir": 4}}, "search": "The learned potential PET-MAD began 18 scans and 40 guesses with the bonds half made, tried tops in 112 further arrangements of the spectators, and refined the lowest. A further search put DFT's top on the clean face among the spectators. DFT tried only the lowest few paths, and a lower one may exist. Moves between sites, of the spectators too, are taken to be faster than the step.", "known_errors": ["Against 15 barriers of small molecules on Ru, Rh, Ir and NiAl, derived from measurements (three are those of functionals that match molecular beams, one of them RPBE), the mean absolute error was 0.41 eV (46% of the mean size) in rev-vdW-DF2, 0.50 (55%) in r²SCAN+rVV10, 0.35 (39%) in optB88-vdW and 0.16 (18%) in RPBE. On average rev-vdW-DF2 put the 7 from the gas 0.56 eV (77%) too low, the 5 splittings on the surface 0.29 eV (31%) too low and the 3 recombinations 0.28 eV (22%) too high. In rev-vdW-DF2, 29 differences between them of over 0.2 eV (0.87 on average) were 58% off, and 86% had the right sign. So rev-vdW-DF2 missed our pass mark (0.2 eV and 25%, with differences under 50% off and 85% right in sign). RPBE met it. Trends between faces are barely tested. No measured case had a halogen, a precursor or a large ligand, or was on Mo or a silicide.", "In all 26 whole reactions that were checked against tabulated enthalpies (of metal halides, carbonyls and RuO₄), all four methods put the way from the gaseous precursor to the film too far uphill, by a mean 1.6 to 1.9 eV a molecule (47% to 57% of the mean size). Their spread doesn't show this error, and how it's shared among the steps is unknown.", "That check is of clean faces. Among spectators only two values were checked, water's binding among O on Ru and CO's barrier to burning among O on Rh (with 0.44 of a layer, against the measured 0.5), and the mean absolute error was 0.18 eV (20% of the mean size) in rev-vdW-DF2, 0.33 (37%) in r²SCAN+rVV10, 0.18 (21%) in optB88-vdW and 0.27 (30%) in RPBE. These are too few for a pass.", "A lower arrangement may exist. A fragment that is no step's reactant has seldom had such a start.", "Of 161 random states and tops on covered faces, a search twice as long from another seed found one lower by over 0.1 eV for 29 (18%), by 1.12 eV at most, and only a higher one for 25. It found one for 1 of the 2 that had none.", "In 14 random cases with no spin in the narrower cells, VASP's r²SCAN+rVV10 gave the saddles' heights over their two ends within 0.008 eV of this program's on average (1.0% of their mean size), and 0.04 eV at worst."], "outcome": "The top is a saddle that was converged on DFT's forces, with a negative curvature along its mode. DFT relaxations from its two sides gave the structures before and after it. Those could stop at 0.05 eV/Å, so either may be a shelf and no true minimum.", "top_above_the_reactants_eV": {"covered": {"rev-vdW-DF2": 0.86, "r²SCAN+rVV10": 0.8, "optB88-vdW": 0.99, "RPBE": 1.1, "range": "0.30 eV, 32% of their mean size (0.19 eV without RPBE)"}, "clean": {"rev-vdW-DF2": 1.34, "r²SCAN+rVV10": 1.49, "optB88-vdW": 1.25, "RPBE": 1.07}}, "rise_of_the_top_from_the_clean_face_eV": {"rev-vdW-DF2": 2.93, "r²SCAN+rVV10": 2.68, "optB88-vdW": 2.95, "RPBE": 3.88, "range": "1.20 eV, 39% of their mean size (0.27 eV without RPBE)", "signs": "agree"}, "rates": {"about": "By transition-state theory, at kT/h over the highest in free energy of the top and the two sides, with no tunnelling, diffusion or count of equivalent paths. Where two fragments meet, a constant is per site, and is to be multiplied by both coverages. The adsorbate's atoms vibrate harmonically on a rigid slab, with imaginary modes and those under 50 cm⁻¹ raised to that, which understates the entropy of what is loosely bound. They leave out the layer's own vibrations and the entropy of its arrangements. The products apart have no energy here, so no rise to them is counted.", "°C": [200, 300, 400], "forward": {"rev-vdW-DF2_zero_point_change_to_the_top_eV": -0.16, "rev-vdW-DF2_prefactor_over_the_top_at_300_°C_per_s": "1.5e+12", "log10_rate_constant_per_s": {"rev-vdW-DF2": [4.6, 6.0, 6.9], "r²SCAN+rVV10": [5.3, 6.5, 7.4], "optB88-vdW": [3.2, 4.8, 6.0], "RPBE": [2.1, 3.9, 5.1], "range": [3.2, 2.6, 2.3], "range_without_RPBE": [2.1, 1.7, 1.4]}}}, "in_rev-vdW-DF2": {"apart": {"Ir(CH2CHCHCH2)(Cp)*": "Ir to 3 Ir; C to 1 Ir (×2)", "O*": "O to 3 Ir"}, "along_the_path": {"before": {"eV_against_the_top_on_the_structures_mesh": -0.71, "parting_C18–H19_Å": 1.08, "forming_H19–O22_Å": 2.15, "bonded": "Ir to 3 Ir; C to 1 Ir (×2); O to 2 Ir"}, "top": {"eV_against_the_top_on_the_structures_mesh": 0.0, "parting_C18–H19_Å": 1.29, "forming_H19–O22_Å": 1.31, "bonded": "Ir to 3 Ir; C to 1 Ir (×3); O to 2 Ir"}, "after": {"eV_against_the_top_on_the_structures_mesh": -0.67, "parting_C18–H19_Å": 2.38, "forming_H19–O22_Å": 0.98, "bonded": "Ir to 3 Ir; C to 1 Ir (×3); O to 2 Ir"}}, "at_the_top": {"bonds_to_the_slab_Å": {"Ir1–Ir(s)": [2.59, 2.67, 2.84], "C2–Ir(s)": [2.16], "C9–Ir(s)": [2.15], "C18–Ir(s)": [2.3], "O22–Ir(s)": [1.99, 2.01]}, "own_bonds_Å": {"Ir1–C5": 2.15, "C2–C5": 1.48, "Ir1–C7": 2.17, "C5–C7": 1.43, "C7–C9": 1.47, "Ir1–C12": 2.28, "Ir1–C14": 2.26, "C12–C14": 1.43, "Ir1–C16": 2.2, "C14–C16": 1.42, "Ir1–C18": 2.24, "C16–C18": 1.48, "C18–H19": 1.29, "Ir1–C20": 2.21, "C12–C20": 1.42, "C18–C20": 1.48}, "bader_charge_e": -0.16, "bader_charges_e": {"Ir1": 0.45, "C2": -0.09, "C5": -0.08, "C7": -0.07, "C9": -0.11, "C12": -0.07, "C14": -0.07, "C16": -0.08, "C18": -0.29, "C20": -0.07, "O22": -0.8}, "work_function_eV": {"the_layer_alone": 6.82, "with_it": 5.29}, "wavenumbers_cm-1": "1210i 82 83 123 138 142 160 168 179 211 265 311 322 343 404 426 442 455 502 527 550 580 594 661 706 769 778 799 827 846 861 896 905 913 923 957 1021 1027 1041 1050 1058 1071 1081 1085 1151 1168 1196 1250 1256 1332 1341 1380 1390 1391 1411 1414 2956 2971 3036 3044 3054 3061 3131 3138 3147 3162", "to_the_nearest_spectators_Å": ["H17–O(l) 2.30", "H10–O(l) 2.39", "H21–O(l) 2.43"], "structure_Å": "Ir1 0.00 0.00 1.88; C2 2.07 1.99 1.82; H3 3.09 1.83 1.46; H4 1.91 3.02 2.13; C5 1.63 1.01 2.84; H6 1.32 1.40 3.81; C7 1.96 -0.38 2.73; H8 1.86 -1.01 3.61; C9 2.78 -0.89 1.61; H10 3.60 -0.22 1.31; H11 3.17 -1.90 1.79; C12 -1.53 0.39 3.51; H13 -1.36 1.02 4.38; C14 -1.28 -1.02 3.43; H15 -0.89 -1.66 4.22; C16 -1.63 -1.45 2.11; H17 -1.59 -2.49 1.77; C18 -2.15 -0.31 1.33; H19 -3.40 -0.46 1.06; C20 -2.01 0.83 2.26; H21 -2.31 1.85 2.03; O22 -4.68 -0.69 1.21; Ir(s) -1.14 -0.05 -0.72; Ir(s) 1.44 -0.90 -0.07; Ir(s) 0.83 1.77 0.06; Ir(s) -5.04 -2.22 -0.01; Ir(s) -5.75 0.45 -0.04; O(l) -0.10 -3.89 0.71; O(l) 5.89 0.10 0.69; O(l) -3.35 2.37 -0.11"}}, "notes": ["Some of the clean face's values are from a cell of another width."], "run_times": ["a search for a fragment's layers with the learned potential PET-MAD (158 atoms): 4,424 s on 16 vCPUs (AMD EPYC).", "anneals by molecular dynamics, and relaxations with a learned potential, and not DFT (134 atoms): 85 s on one shared H100.", "relaxations with a learned potential, and not DFT (134 atoms): 1 s on one shared H100.", "rev-vdW-DF2 relaxation of a slab in our DFT code, 4 runs (134 atoms): 183 to 268 s each on 16 vCPUs (AMD EPYC, Intel Xeon).", "rev-vdW-DF2 single point on a slab in our DFT code, with a search for lower electronic states, 4 runs (134 to 156 atoms): 111 to 935 s each on 16 vCPUs (AMD EPYC, Intel Xeon).", "a search for a fragment's poses with the learned potential PET-MAD (141 atoms): 1,799 s on 16 vCPUs (AMD EPYC).", "a search for a step's saddles with the learned potential PET-MAD, 3 runs (142 to 156 atoms): 869 to 2,902 s each on 16 vCPUs (Intel Xeon).", "a search for a fragment's poses among spectators with the learned potential PET-MAD (155 atoms): 1,572 s on 16 vCPUs (Intel Xeon).", "rev-vdW-DF2 search for a saddle and its ends in our DFT code, with the learned potential PET-MAD choosing the steps, 2 runs (156 atoms): 1,689 to 6,976 s each on 16 vCPUs (AMD EPYC, Intel Xeon).", "r²SCAN+rVV10 single point on a slab in our DFT code, with a search for lower electronic states, 2 runs (134 to 156 atoms): 314 to 823 s each on 16 vCPUs (AMD EPYC, Intel Xeon).", "optB88-vdW single point on a slab in our DFT code, with a search for lower electronic states, 2 runs (134 to 156 atoms): 159 to 332 s each on 16 vCPUs (Intel Xeon).", "RPBE single point on a slab in our DFT code, with a search for lower electronic states, 2 runs (134 to 156 atoms): 84 to 224 s each on 16 vCPUs (AMD EPYC, Intel Xeon).", "rev-vdW-DF2 force constants of an adsorbate by finite differences in our DFT code, 4 runs (156 atoms): 1,959 to 5,580 s each on 16 vCPUs (AMD EPYC, Intel Xeon)."]}